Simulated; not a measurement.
{"formula": "RhPt6Sb", "space_group": "P4/mmm", "property": "band gap", "method": {"name": "HSE06, without phonons or spin–orbit coupling", "program": "dft", "known_error": "In our tests HSE06 closed several narrow gaps, of up to 0.3 eV, and an optical one of 0.75 eV. A zero can also be false where the real crystal has a lower symmetry."}, "notes": ["The run keeps the crystal's symmetry, so it could miss a gap that needs orbitals or charges to order.", "The remaining notes are on the crystal's structure and ground state.", "The magnetic orders were compared without spin–orbit coupling, which is strong on Rh, and can change which is lowest.", "r²SCAN can give a metal moments that are too large, or that the real one lacks, and can choose the wrong order."], "caution": "The crystal's structure or ground state is in some doubt; see the notes after the results.", "values": {"band_gap_eV": 0.0}, "structure": {"cell": {"a": 3.989, "c": 7.951}, "sites": [["Rh", "1a", 0, 0, 0], ["Pt", "1c", 0.5, 0.5, 0], ["Pt", "1d", 0.5, 0.5, 0.5], ["Pt", "4i", 0, 0.5, 0.2425], ["Sb", "1b", 0, 0, 0.5]], "relaxed_in": "r²SCAN", "starting_structure": "a calculated one from the Alexandria database"}, "ground_state": {"method": "r²SCAN", "program": "dft", "energy_above_hull_meV_per_atom": 93, "band_gap_eV": 0.0, "band_gap_with_spin_orbit_eV": 0.0, "magnetic_order": "antiferromagnetic", "kind_of_order_is_decided_in_this_method": false}, "notes_on_the_results": {"notes": ["The remaining notes are on the crystal's structure and ground state.", "The magnetic order is undecided, since the lowest states are too close to rank with confidence."]}, "run_times": {"this_property": ["HSE06 single point with band energies (16 atoms, 98 k-points, bands at 13 k-points, spin-polarised): 84 s on 32 vCPUs (Intel Xeon).", "HSE06 single point (16 atoms, 98 k-points, spin-polarised): 83 s on 16 vCPUs (AMD EPYC).", "Together these used 67 vCPU-minutes."]}}